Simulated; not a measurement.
{"formula": "SrGe2", "space_group": "P6_3mc", "property": "relaxed structure and formation energy", "method": {"name": "r²SCAN", "program": "dft", "known_error": "On alloys and other crystals with few anions or none in our tests, it missed measured formation enthalpies by 0.05 eV per atom and volumes by 1.5% on average. Its competing phases and elements may have used any of our builds. Put on one zero, their energies agreed within 0.13 meV per atom in nine of ten, but about one magnetic run in fifty ended in another state."}, "notes": ["A learned potential took the relaxation's first steps, and DFT finished it. No distortion of lower symmetry was looked for, except any that an order of spins or orbitals brings, so the crystal may be unstable against one.", "The hull is built from a list of measured and predicted phases of these elements, in the same method. Most of those were relaxed by a learned potential and then loosely by DFT, which in a few left the potential's cell as it was.", "The states at the Fermi level are averaged over about 0.1 eV.", "A label such as Ge1 counts that element's sites, in the structure's order.", "The formation energy is relative to fcc Sr (ferromagnetic in r²SCAN, unlike the real metal; the moments lower that metal by about 8 meV per Sr atom) and diamond Ge."], "values": {"formation_energy_eV_per_atom": -0.561, "energy_above_hull_meV_per_atom": 11, "cohesive_energy_eV_per_atom": 3.75, "band_gap_eV": 0.0, "states_at_fermi_level_per_eV_per_atom": 0.08, "unenhanced_sommerfeld_coefficient_mJ_per_K2_per_mol_of_atoms": 0.19, "density_g_per_cm3": 4.95, "volume_Å3_per_atom": 26.02, "magnetic_order": "none", "dimensions_of_bonding": 3, "is_polar": true, "nearest_neighbours_Å": {"Ge–Ge": 2.58, "Sr–Ge": 3.12}, "neighbours": {"Sr": "7 Ge (3 at 3.12, 3 at 3.30 and 1 at 3.32 Å) [3 more Ge at 3.87 Å]", "Ge1": "3 Ge at 2.58 Å and 3 Sr at 3.30 Å [3 more Sr at 3.87 Å]", "Ge2": "3 Ge at 2.58 Å and 4 Sr (3 at 3.12 and 1 at 3.32 Å)"}, "lowest_mixture_of_other_formulas": [{"formula": "Sr3Ge5", "space_group": "P-62m", "share_of_atoms": 0.889, "formation_energy_eV_per_atom": -0.592, "structure_is_by_analogy": true}, {"formula": "Ge", "share_of_atoms": 0.111}], "energy_above_that_mixture_meV_per_atom": -35}, "measured": ["Measured on SrGe2 (P-3m1): volume 25.11 Å³/atom (diffraction)."], "structure": {"cell": {"a": 4.102, "c": 10.713}, "sites": [["Sr", "2b", "1/3", "2/3", 0], ["Ge", "2a", 0, 0, 0.2139], ["Ge", "2b", "1/3", "2/3", 0.3099]], "relaxed_in": "r²SCAN", "before_relaxation": {"source": "a calculated one from the Alexandria database", "space_group": "P6_3mc", "cell": {"a": 4.145, "c": 10.749}, "sites": [["Sr", "2b", "1/3", "2/3", 0], ["Ge", "2a", 0, 0, 0.2135], ["Ge", "2b", "1/3", "2/3", 0.3109]]}}, "notes_on_the_results": {"notes": ["The crystal lies 11 meV per atom above another structure of this formula, a measured one (COD 7221212) in space group P-3m1. That structure has a formation energy of −0.572 eV per atom and 25.3 Å³ per atom, and is listed with 3 atoms in its primitive cell. On its own mesh of k-points, that structure's gap is zero in r²SCAN.", "No moments survive from a start with parallel spins.", "It has no gap, as the valence and conduction bands overlap, by at least 0.37 eV."]}, "run_times": {"relaxation_and_ground_state": ["The learned potential PET-MAD, first guess at the structure, which DFT may not use (6 atoms): 10 s on 4 vCPUs (AMD EPYC).", "r²SCAN single point, 5 runs (6 atoms): from 6 s (108 k-points, light settings) to 13 s (108 k-points, spin-polarised) on 4 vCPUs (Intel Xeon), summing to 49 s.", "r²SCAN relaxation (6 atoms, 147 k-points, 5 steps): 14 s on 4 vCPUs (Intel Xeon).", "r²SCAN relaxation (6 atoms, 720 k-points, 5 steps): 7 s on 16 vCPUs (AMD EPYC).", "r²SCAN single point with band energies, 2 runs (6 atoms, 400 k-points): 12 s (bands at 128 k-points) and 14 s (bands at 23 k-points) on 4 vCPUs.", "r²SCAN single point with band energies (6 atoms, 400 k-points, bands at 411 k-points): 14 s on 16 vCPUs (Intel Xeon).", "Together these used 12 vCPU-minutes."]}}